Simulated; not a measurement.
{"material": "amorphous Al₆₄Si₂₄Zr₁₂ oxide", "family": "amorphous high-κ oxides", "design": {"base": "Al", "second": "Zr", "second_percent": 12, "third": "Si", "third_percent": 24, "fourth": null, "fourth_percent": 0, "nitrogen": 0}, "nominal_atomic_percent": {"Al": 23.88, "O": 62.69, "Si": 8.96, "Zr": 4.48}, "method": "One cell of this glass, which learned potentials quenched from the melt and DFT then relaxed. One cell's values scatter about the glass's. Springs kept the hot anions from pairing. So fast a quench leaves more disorder than a real glass has, and the composition may really crystallise or unmix. VASP then calculated the cells in r²SCAN+rVV10 at one k-point, without spin. A cell counts as relaxed if no force is over 0.15 eV/Å. A learned potential proposes how the ions follow a strain or a field, and directions in which it slides are pinned. That can leave one cell's modulus a fifth too high. The moduli are Voigt's averages, an upper bound. Neighbours are counted within 1.32 times the cation's usual distance to its three nearest anions, and their means are over the cations. The mean bond length averages each kind of bond's median. The formation energy is from the elements' crystals and molecules, whose runs had their own cutoff and k-meshes, with no correction. The electrons' responses are plain r²SCAN's. The spectrum is of independent electrons on a finer mesh, with the empty bands raised by HSE06's shift. Tauc's line is fitted where α is 30,000 to 200,000 per cm, and no gap is given where it ends well below the cells' lowest transitions. The index is at 633 nm, from ε∞ in a finite field, with that spectrum's dispersion.", "check_against_measurements": {"summary": "Against measurements on dense films and bulk glasses of oxides and oxynitrides, this method's mean error, and its root-mean-square error in a change, were: density 1% low and 5% (45 cases); Young's modulus 18% low and 21% (29 cases); index 1% high and 3% (34 cases); dielectric constant κ 3% low and 37% (76 cases); Tauc gap 13% low and 23% (31 cases, and 1 with no value). Over amorphous materials of all sorts, they were 1% high and 2% for 50 bond lengths, and 1% high and 13% for 53 coordination numbers. No formation energy or thermal conductivity was compared.", "properties": {"density": {"bar": "met", "least_change_taken_as_resolved": "12%"}, "Young's modulus": {"bar": "missed, with an error in a change of 21% (23% among films), against a bar of 11% and 64% for predicting no change", "least_change_taken_as_resolved": "26%"}, "refractive index": {"bar": "missed, with an error in a change of 4.1% among films, against a bar of 3.5% and 19% for predicting no change", "least_change_taken_as_resolved": "7%"}, "dielectric constant κ": {"bar": "missed, with an error in a change of 37% (45% among films), against a bar of 15% and 90% for predicting no change", "least_change_taken_as_resolved": "57%"}, "Tauc gap": {"bar": "missed, with an error in a change of 23%, against a bar of 9% and 39% for predicting no change", "least_change_taken_as_resolved": "26%"}, "mean bond length": {"bar": "missed, with an error in a change of 2.7% among films, against a bar of 2% and 22% for predicting no change", "least_change_taken_as_resolved": "4%"}, "mean coordination number": {"bar": "missed, with an error in a change of 13% (15% among films), against a bar of 10% and 69% for predicting no change", "least_change_taken_as_resolved": "17%"}}}, "atoms_in_the_cell": {"Al": 24, "O": 64, "Si": 9, "Zr": 5}, "density_g_per_cm3": 3.391, "youngs_modulus_gpa": 147.468, "mean_coordination": 4.763, "mean_bond_length_angstrom": 1.836, "formation_energy_ev_per_atom": -3.188, "static_dielectric_constant": 8.918, "refractive_index": 1.72, "tauc_gap_ev": 5.664, "bulk_modulus_gpa": 118.36, "shear_modulus_gpa": 57.054, "electronic_dielectric_constant": 2.906, "hse06_gap_between_levels_at_gamma_ev": 5.545, "failures": [], "structure_from_the_learned_potential": {"cubic_cell_side_angstrom": 10.549, "positions_angstrom": {"Al": [[6.479, 8.556, 9.975], [9.545, 0.845, 1.582], [7.598, 7.674, 5.615], [2.318, 0.722, 1.431], [1.424, 7.003, 8.64], [2.092, 7.116, 5.625], [3.898, 0.53, 4.006], [9.27, 0.969, 5.218], [8.967, 9.888, 9.844], [2.92, 3.45, 1.799], [5.069, 10.317, 1.605], [7.909, 5.966, 0.875], [4.09, 2.15, 9.778], [4.927, 8.227, 5.305], [0.778, 8.922, 2.912], [0.5, 2.991, 6.541], [7.108, 1.579, 2.954], [10.433, 3.858, 1.335], [5.899, 5.362, 6.647], [3.13, 4.754, 7.648], [0.946, 1.622, 3.551], [4.06, 0.726, 6.691], [6.796, 1.401, 10.342], [3.452, 3.534, 5.214]], "O": [[3.488, 10.285, 2.381], [1.634, 6.309, 10.203], [5.842, 2.738, 9.609], [1.812, 8.693, 4.36], [2.391, 10.403, 6.806], [3.805, 7.02, 4.414], [4.357, 4.652, 6.265], [5.573, 5.62, 3.054], [0.885, 7.346, 2.001], [8.237, 1.663, 6.346], [10.217, 9.828, 8.435], [6.455, 3.143, 3.272], [0.985, 8.375, 6.498], [3.335, 6.416, 1.838], [8.642, 6.267, 5.104], [5.747, 0.487, 3.085], [6.277, 4.626, 8.178], [6.922, 4.507, 1.001], [9.426, 5.048, 2.088], [4.579, 3.927, 1.339], [2.17, 3.521, 6.462], [9.077, 5.888, 10.136], [8.602, 8.649, 6.584], [6.428, 6.68, 10.386], [9.706, 8.509, 3.568], [1.989, 0.522, 4.528], [10.294, 7.384, 8.262], [8.215, 8.229, 9.401], [5.628, 1.282, 7.226], [5.166, 8.714, 8.808], [3.673, 7.91, 6.607], [8.541, 0.646, 3.595], [2.733, 2.209, 0.46], [8.046, 7.097, 2.21], [9.033, 9.685, 1.139], [10.405, 10.248, 5.84], [0.966, 6.165, 4.57], [6.666, 8.523, 4.375], [7.26, 4.322, 6.009], [2.479, 2.12, 2.845], [3.339, 4.442, 3.651], [10.336, 3.498, 10.217], [4.038, 1.903, 5.193], [6.069, 7.034, 6.211], [3.387, 1.17, 8.467], [6.187, 9.018, 1.214], [0.341, 2.013, 8.078], [9.908, 4.297, 6.643], [1.954, 6.042, 7.252], [0.702, 0.097, 2.352], [8.233, 6.137, 7.582], [2.49, 8.419, 8.781], [8.269, 2.272, 9.075], [4.176, 6.258, 8.586], [4.471, 9.967, 5.301], [0.044, 2.182, 4.99], [7.789, 1.545, 1.308], [10.382, 2.347, 2.244], [10.035, 0.898, 10.303], [3.635, 3.883, 9.118], [2.039, 10.207, 0.084], [1.526, 4.637, 1.606], [5.074, 0.888, 0.306], [7.278, 10.382, 9.684]], "Si": [[1.503, 9.857, 5.534], [9.868, 2.26, 9.359], [8.892, 6.834, 8.895], [1.832, 6.254, 1.211], [3.988, 5.921, 3.261], [8.632, 5.147, 6.335], [5.935, 4.236, 2.253], [3.954, 7.861, 8.226], [10.086, 8.909, 7.076]], "Zr": [[9.943, 6.441, 3.45], [6.948, 2.587, 7.502], [1.703, 0.095, 8.829], [5.374, 4.917, 9.868], [7.756, 8.96, 2.642]]}}, "structure_relaxed_by_dft": {"cubic_cell_side_angstrom": 10.525, "positions_angstrom": {"Al": [[6.473, 8.547, 9.954], [9.528, 0.839, 1.579], [7.572, 7.664, 5.596], [2.306, 0.713, 1.426], [1.415, 6.988, 8.609], [2.091, 7.096, 5.608], [3.887, 0.54, 3.995], [9.243, 0.963, 5.21], [8.958, 9.859, 9.824], [2.915, 3.44, 1.802], [5.053, 10.296, 1.607], [7.916, 5.934, 0.88], [4.078, 2.149, 9.762], [4.91, 8.217, 5.287], [0.78, 8.898, 2.901], [0.488, 2.98, 6.527], [7.095, 1.575, 2.964], [10.416, 3.849, 1.317], [5.871, 5.359, 6.639], [3.11, 4.739, 7.639], [0.941, 1.619, 3.542], [4.05, 0.72, 6.676], [6.783, 1.399, 10.317], [3.433, 3.531, 5.207]], "O": [[3.472, 10.253, 2.377], [1.634, 6.288, 10.166], [5.829, 2.738, 9.595], [1.812, 8.663, 4.344], [2.388, 10.376, 6.792], [3.799, 7.009, 4.398], [4.334, 4.646, 6.257], [5.572, 5.616, 3.039], [0.879, 7.333, 1.98], [8.222, 1.679, 6.33], [10.19, 9.808, 8.422], [6.477, 3.15, 3.288], [0.98, 8.352, 6.477], [3.338, 6.403, 1.819], [8.618, 6.258, 5.086], [5.705, 0.522, 3.084], [6.267, 4.619, 8.159], [6.915, 4.486, 0.992], [9.391, 5.024, 2.067], [4.574, 3.898, 1.349], [2.155, 3.512, 6.455], [9.068, 5.857, 10.102], [8.567, 8.639, 6.57], [6.427, 6.669, 10.367], [9.691, 8.482, 3.568], [1.978, 0.518, 4.517], [10.265, 7.369, 8.231], [8.204, 8.209, 9.389], [5.614, 1.275, 7.216], [5.163, 8.697, 8.785], [3.661, 7.893, 6.587], [8.521, 0.625, 3.588], [2.716, 2.204, 0.462], [8.038, 7.076, 2.203], [9.029, 9.653, 1.134], [10.375, 10.227, 5.836], [0.975, 6.129, 4.551], [6.642, 8.513, 4.353], [7.222, 4.316, 5.981], [2.483, 2.109, 2.849], [3.333, 4.431, 3.64], [10.351, 3.495, 10.174], [4.022, 1.905, 5.19], [6.046, 7.025, 6.192], [3.382, 1.163, 8.453], [6.176, 9.002, 1.216], [0.331, 1.992, 8.043], [9.869, 4.282, 6.638], [1.947, 6.029, 7.226], [0.689, 0.096, 2.351], [8.198, 6.127, 7.559], [2.484, 8.401, 8.759], [8.249, 2.28, 9.062], [4.168, 6.242, 8.566], [4.46, 9.95, 5.287], [0.034, 2.183, 4.971], [7.767, 1.529, 1.315], [10.363, 2.345, 2.231], [10.011, 0.902, 10.284], [3.623, 3.87, 9.103], [2.023, 10.161, 0.094], [1.525, 4.629, 1.608], [5.058, 0.886, 0.304], [7.267, 10.359, 9.663]], "Si": [[1.5, 9.828, 5.521], [9.85, 2.256, 9.331], [8.866, 6.814, 8.871], [1.833, 6.241, 1.199], [3.985, 5.909, 3.249], [8.597, 5.136, 6.314], [5.937, 4.221, 2.253], [3.95, 7.845, 8.204], [10.055, 8.889, 7.059]], "Zr": [[9.924, 6.412, 3.437], [6.927, 2.591, 7.487], [1.707, 0.085, 8.809], [5.366, 4.909, 9.854], [7.751, 8.937, 2.637]]}}, "run_times": ["melt and quench on the learned potential PET-MAD-S 1.6 (with VASP's single points, to correct its pressure), 6 runs (99 to 102 atoms): 3,832 to 7,801 s each on 4 vCPUs (AMD EPYC, Intel Xeon).", "r²SCAN+rVV10 relaxation in VASP, 6 runs (99 to 102 atoms): 264 to 394 s each on 16 vCPUs (AMD EPYC, Intel Xeon).", "r²SCAN response to a field in VASP, 4 runs (99 to 102 atoms): 1,006 to 1,600 s each on 16 vCPUs (AMD EPYC, Intel Xeon).", "r²SCAN+rVV10 force constants in VASP, 4 runs (99 to 102 atoms): 396 to 691 s each on 16 vCPUs (AMD EPYC, Intel Xeon).", "r²SCAN+rVV10 elastic constants in VASP, 6 runs (99 to 102 atoms): 562 to 1,299 s each on 16 vCPUs (AMD EPYC, Intel Xeon).", "HSE06 levels in VASP, 4 runs (99 to 102 atoms): 119 to 196 s each on 16 vCPUs (AMD EPYC).", "r²SCAN optical spectrum in VASP, 4 runs (99 to 102 atoms): 531 to 594 s each on 16 vCPUs (AMD EPYC, Intel Xeon)."]}